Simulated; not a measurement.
{"formula": "PbHBrF2", "space_group": "P2_1/m", "property": "effective masses", "method": {"name": "r²SCAN without spin–orbit coupling or phonons, as the bare bands' conductivity masses, averaged over each edge's carriers at 300 K", "program": "The DFT code and BoltzTraP2 26.3.1", "known_error": "Without spin–orbit coupling, masses in compounds of Tl, Pb, Bi, Po or At can be far off, and in our tests on two lead chalcogenides were about four times the measured ones or more."}, "notes": ["A carrier's mass is the harmonic mean over directions.", "The distance to the next band is the least at one k-point, among the states within 0.1 eV of the edge.", "Spin–orbit coupling on its heavy atoms can change the masses markedly.", "Coordinates of k are in the reciprocal axes of the conventional cell.", "The remaining notes are on the crystal's structure and ground state.", "Without spin–orbit coupling, the gap in r²SCAN of a halide of Tl or Pb is typically about 10% too narrow.", "With spin–orbit coupling a gap in r²SCAN is usually too narrow, so it needn't be nearer the real one than the gap without."], "caution": "Some of these results are doubtful; see the notes after them.", "values": {"electron_mass_mₑ": 0.58, "electron_masses_by_direction_mₑ": {"along b": 0.51, "at 3° from c": 0.54, "at 3° from the normal to the bc plane": 0.71}, "electron_density_of_states_mass_mₑ": 1.1, "effective_density_of_conduction_states_at_300_K_per_cm3": 2.9e+19, "conduction_bottom_at": "near k = (0, 0.33, 0)", "distance_to_the_next_conduction_band_eV": 0.8, "hole_mass_mₑ": 0.85, "hole_masses_by_direction_mₑ": {"along a": 0.34, "along b": 2.0, "normal to the ab plane": 30}, "hole_density_of_states_mass_mₑ": 8.8, "effective_density_of_valence_states_at_300_K_per_cm3": 6.5e+20, "valence_top_at": "near k = (0.42, 0.33, −0.62)", "distance_to_the_next_valence_band_eV": 0.0}, "structure": {"cell": {"a": 5.435, "b": 4.278, "c": 7.426, "beta": 103.85}, "sites": [["Pb", "2e", 0.1455, 0.25, 0.2394], ["H", "2e", 0.3832, 0.25, 0.8816], ["Br", "2e", 0.7262, 0.25, 0.4374], ["F", "2e", 0.1125, 0.25, 0.8886], ["F", "2e", 0.5659, 0.25, 0.8885]], "relaxed_in": "r²SCAN", "starting_structure": "a calculated one from the Alexandria database"}, "ground_state": {"method": "r²SCAN", "program": "dft", "energy_above_hull_meV_per_atom": 19, "magnetic_order": "none"}, "notes_on_the_results": {"notes": ["HSE06 puts the conduction bottom at zone-boundary point k = (0, 0, 0.5), so the electrons' masses may differ from these."]}, "run_times": {"this_property": ["r²SCAN single point with band energies, 2 runs (10 atoms, 60 k-points): 7 s (bands at 2 k-points) and 15 s (bands at 95 k-points) on 4 vCPUs (Intel Xeon).", "r²SCAN single point with band energies, 4 runs (10 atoms, 60 k-points): from 6 s (bands at 265 k-points) to 11 s (bands at 320 k-points) on 16 vCPUs (Intel Xeon), summing to 34 s.", "BoltzTraP2, band interpolation and Boltzmann transport (10 atoms, 5 bands, 580 irreducible k-points): 7 s on 4 vCPUs (Intel Xeon).", "Together these used 11 vCPU-minutes."]}}